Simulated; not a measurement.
{"formula": "Ni3Pt2Cu2", "space_group": "C2/m", "property": "magnetic ground state among collinear orders", "method": {"name": "r²SCAN", "program": "dft", "known_error": "On metals of V to Ni other than oxides and halides in our tests, it told rightly whether a magnet has a net moment or is an antiferromagnet in 82 of 96, made strong magnets' net moments 14% too large on average, and gave moments to 13 of 22 that have no magnetic order. Its competing phases and elements may have used any of our builds. Put on one zero, their energies agreed within 0.13 meV per atom in nine of ten, but about one magnetic run in fifty ended in another state."}, "notes": ["The moments are spins alone, and a site's is that within a sphere whose radius is about 0.4 of its atom's shortest bond.", "A label such as Ni1 counts that element's sites, in the structure's order.", "The values with spin–orbit coupling rest on a further run, with no atom moved and the spins started along c. All the others leave it out.", "Moments that are too large can reverse the polarisation's sign, as they do in iron.", "In our tests r²SCAN made most magnetic metals' net moments too large, a few by over half. A weak moment can be several times too large, and even a large one may not be real."], "caution": "Some of these results are doubtful; see the notes after them.", "structure": {"cell": {"a": 8.105, "b": 3.725, "c": 5.777, "beta": 98.55}, "sites": [["Ni", "2a", 0, 0, 0], ["Ni", "4i", 0.429, 0, 0.292], ["Pt", "4i", 0.2875, 0, 0.8496], ["Cu", "4i", 0.1369, 0, 0.4279]], "relaxed_in": "r²SCAN", "starting_structure": "a calculated one from the Alexandria database"}, "values": {"magnetic_order": "ferromagnetic", "kind_of_order_is_decided_in_this_method": true, "net_moment_μB_per_formula_unit": 2.58, "magnetisation_T": 0.35, "site_moments_μB": {"Ni1": 0.75, "Ni2": 0.76, "Pt": 0.25}, "spin_polarisation_at_fermi_level_percent": -69, "with_spin_orbit": {"sizes_of_spin_moments_μB": {"Ni": 0.7, "Pt": 0.23}, "net_spin_moment_μB_per_formula_unit": 2.39}, "without_it_on_the_same_k_points": {"sizes_of_spin_moments_μB": {"Ni": 0.74, "Pt": 0.24}, "net_spin_moment_μB_per_formula_unit": 2.51}, "list_of_orders": [{"order": "parallel spins", "energy_meV_per_magnetic_atom": 0}, {"order": "spins opposed in all of the Ni2–Ni2 pairs at 2.51 Å, none of the Ni1–Ni2 pairs at 2.63 Å and none at 3.63 Å", "energy_meV_per_magnetic_atom": 17.8}, {"order": "spins opposed in none of the Ni2–Ni2 pairs at 2.51 Å, none of the Ni1–Ni2 pairs at 2.63 Å and all at 3.63 Å (no moment on Pt)", "energy_meV_per_magnetic_atom": 22}]}, "ground_state": {"method": "r²SCAN", "program": "dft", "energy_above_hull_meV_per_atom": 68}, "notes_on_the_results": {"notes": ["By their coarse meshes of k-points, the list's energies can be several meV off.", "The polarisation is averaged over about 0.1 eV, and is negative since it favours the minority spin.", "This is the lowest state found from 14 collinear starts. The list's distances and energies, per Ni, are from rougher runs with fewer k-points, on the structure relaxed from parallel spins. With the two compared states relaxed and with the full k-points, the best other state lies 16.4 meV per Ni higher. The list leaves out further states, from +27 up."]}}